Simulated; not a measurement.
{"formula": "MgGe2O5", "space_group": "C2/c", "property": "relaxed structure and formation energy", "method": {"name": "r²SCAN", "program": "dft", "known_error": "On oxides and halides in our tests, it missed measured formation enthalpies by 0.07 eV per atom and volumes by 1% on average. Its competing phases and elements may have used any of our builds. Put on one zero, their energies agreed within 0.13 meV per atom in nine of ten, but about one magnetic run in fifty ended in another state."}, "notes": ["A learned potential took the relaxation's first steps, and DFT finished it. No distortion of lower symmetry was looked for, except any that an order of spins or orbitals brings, so the crystal may be unstable against one.", "The hull is built from a list of measured and predicted phases of these elements, in the same method. Most of those were relaxed by a learned potential and then loosely by DFT, which in a few left the potential's cell as it was.", "A label such as Ge1 counts that element's sites, in the structure's order.", "The formation energy is relative to hcp Mg, diamond Ge and O₂ molecules.", "The gap in r²SCAN is typically 20 to 30% too narrow, by our tests."], "structure": {"cell": {"a": 6.306, "b": 8.529, "c": 6.874, "beta": 113.87}, "sites": [["Mg", "4e", 0, 0.3217, 0.25], ["Ge", "4a", 0, 0, 0], ["Ge", "4e", 0, 0.6817, 0.25], ["O", "4e", 0, 0.0837, 0.25], ["O", "8f", 0.1262, 0.2007, 0.6181], ["O", "8f", 0.1867, 0.4492, 0.9331]], "relaxed_in": "r²SCAN", "before_relaxation": {"source": "a guess, made by putting other elements into another crystal's structure, and relaxing or resizing it with learned potentials", "space_group": "C2/c", "cell": {"a": 6.293, "b": 8.539, "c": 6.876, "beta": 114.04}, "sites": [["Mg", "4e", 0, 0.3216, 0.25], ["Ge", "4a", 0, 0, 0], ["Ge", "4e", 0, 0.6819, 0.25], ["O", "4e", 0, 0.0838, 0.25], ["O", "8f", 0.1269, 0.2003, 0.619], ["O", "8f", 0.1861, 0.4494, 0.9335]]}}, "values": {"formation_energy_eV_per_atom": -2.062, "energy_above_hull_meV_per_atom": 90, "cohesive_energy_eV_per_atom": 5.02, "band_gap_eV": 3.29, "gap_is_direct": true, "least_direct_gap_eV": 3.29, "density_g_per_cm3": 4.9, "volume_Å3_per_atom": 10.57, "magnetic_order": "none", "dimensions_of_bonding": 3, "is_polar": false, "nearest_neighbours_Å": {"Ge–O": 1.74, "Mg–O": 2.03}, "neighbours": {"Mg": "7 O at 2.03 to 2.54 Å", "Ge1": "6 O (2 at 1.86, 2 at 1.89 and 2 at 1.92 Å) [GeO₆ octahedron, angles 84 to 96°]", "Ge2": "4 O at 1.74 Å [GeO₄ tetrahedron, angles 100 to 115°]", "O1": "2 Ge at 1.86 Å and 1 Mg at 2.03 Å", "O2": "2 Ge at 1.74 and 1.92 Å (122° apart) and 2 Mg at 2.16 and 2.54 Å", "O3": "2 Ge at 1.74 and 1.89 Å (131° apart) and 1 Mg at 2.36 Å"}, "shortest_distances_of_other_pairs_Å": {"Mg–Ge": 3.07, "Ge–Ge": 3.21, "Mg–Mg": 3.81}, "lowest_mixture_of_other_formulas": [{"formula": "MgGeO3", "space_group": "C2/c", "share_of_atoms": 0.625, "formation_energy_eV_per_atom": -2.351, "structure_is_from": "the Materials Project"}, {"formula": "GeO2", "space_group": "P4_2/mnm", "share_of_atoms": 0.375, "formation_energy_eV_per_atom": -1.818, "structure_is_from": "the Materials Project"}], "energy_above_that_mixture_meV_per_atom": 90}, "notes_on_the_results": {"notes": ["Through its 7 O, Mg shares edges with 2 Mg and 5 Ge, and corners with 4 Ge. Through its 6 O, Ge1 shares edges with 4 Mg, and corners with 6 Ge (Ge–O–Ge 122 to 135°). Through its 4 O, Ge2 shares an edge with 1 Mg, and corners with 4 Mg and 4 Ge (Ge–O–Ge 122 to 131°).", "Another structure of this formula, one built by analogy in space group P-1, lies 56 meV per atom below the crystal. That structure has a formation energy of −2.118 eV per atom and 10.1 Å³ per atom, and is listed with 16 atoms in its primitive cell. On its own mesh of k-points, that structure's gap is 3.5 eV in r²SCAN.", "The relaxed crystal is itself among the listed phases, one built by analogy with a form of CaGe₂O₅.", "No moments survive from a start with parallel spins.", "The band gap is direct, at Γ."]}, "run_times": {"relaxation_and_ground_state": ["The learned potential PET-MAD, first guess at the structure, which DFT may not use (16 atoms): 9 s on 4 vCPUs (Intel Xeon).", "r²SCAN single point (16 atoms, 63 k-points, spin-polarised): 16 s on 4 vCPUs (AMD EPYC).", "r²SCAN single point (16 atoms, 245 k-points): 8 s on 16 vCPUs (AMD EPYC).", "r²SCAN relaxation (16 atoms, 63 k-points, 5 steps): 8 s on 16 vCPUs (AMD EPYC).", "r²SCAN single point with band energies (16 atoms, 63 k-points, bands at 114 k-points): 7 s on 16 vCPUs (AMD EPYC).", "r²SCAN single point with band energies, 2 runs (16 atoms, 63 k-points): 8 s (bands at 15 k-points) and 9 s (bands at 10 k-points) on 4 vCPUs (AMD EPYC).", "Together these used 8.9 vCPU-minutes."]}}